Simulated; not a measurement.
{"formula": "BaCo(PO4)2", "space_group": "R-3", "property": "band gap", "method": {"name": "HSE06, without phonons or spin–orbit coupling", "program": "dft", "known_error": "In our tests on 44 magnetic insulators of 3d metals, HSE06 missed the measured gap, mostly an edge of absorption, by 0.7 eV on average, and was usually too wide."}, "notes": ["Whether the gap is direct is judged in the zone of the magnetic cell, which is twice as large as the crystal's primitive cell and folds its bands.", "Excitations within a partly filled d shell can absorb light far below this gap.", "The remaining notes are on the crystal's structure and ground state.", "r²SCAN+U can choose the wrong magnetic order, or give one to a crystal that really has none."], "structure": {"cell": {"a": 4.715, "c": 22.67}, "sites": [["Ba", "3a", 0, 0, 0], ["Co", "3b", 0, 0, 0.5], ["P", "6c", 0, 0, 0.2346], ["O", "6c", 0, 0, 0.3018], ["O", "18f", 0.0042, 0.3696, 0.8817]], "relaxed_in": "r²SCAN+U (U = 2.3 eV on Co)", "starting_structure": "a calculated one from the Alexandria database"}, "values": {"band_gap_eV": 2.5, "gap_type": "indirect", "least_direct_gap_eV": 2.59, "sizes_of_the_largest_moments_within_atomic_spheres_μB": {"Co": 0.98}}, "ground_state": {"method": "r²SCAN+U", "program": "dft", "energy_above_hull_meV_per_atom": 91, "band_gap_eV": 1.39, "magnetic_order": "antiferromagnetic"}, "run_times": {"this_property": ["HSE06 single point with band energies (24 atoms, 30 k-points, bands at 9 k-points, spin-polarised): 84 s on 16 vCPUs (AMD EPYC)."]}}